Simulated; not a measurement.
{"formula": "Pa2Os3Si", "space_group": "R-3m", "property": "Bader charges", "method": {"name": "r²SCAN, with Bader's analysis of the density", "program": "our DFT code", "known_error": "In our tests on over 100 crystals, our DFT code's and VASP's mean charges of an element differed by 0.01 e in the median, and by about 0.3 e at most, in perchlorates, where our DFT code's match a calculation with all the electrons."}, "notes": ["A Bader charge is not an oxidation state: in a salt it's usually smaller, and in an alloy it also counts how the atoms share the space.", "Our own script averages the atoms' charges, and gives any maximum of the density on a bond between two like atoms of a non-metal or metalloid to those atoms.", "Electrons between the atoms, as in an electride, count as an atom's unless the density has a maximum there.", "The values leave out spin–orbit coupling.", "The remaining notes are on the crystal's structure and ground state.", "Few compounds of Pa have been made, so a missing competing phase is likelier than usual.", "DFT can miss strong correlation in the 5f bands of protactinium, so the real states at the Fermi level may be quite different."], "values": {"mean_charges_e": {"Pa": 1.4, "Os": -1.08, "Si": 0.42}, "mean_basin_volumes_Å3": {"Pa": 18.4, "Os": 18.6, "Si": 11.5}}, "structure": {"cell": {"a": 5.601, "c": 11.507}, "sites": [["Pa", "6c", 0, 0, 0.3756], ["Os", "9d", 0.5, 0, 0.5], ["Si", "3a", 0, 0, 0]], "relaxed_in": "r²SCAN", "starting_structure": "a calculated one from the Alexandria database"}, "ground_state": {"method": "r²SCAN", "program": "our DFT code", "energy_above_hull_meV_per_atom": 22, "magnetic_order": "none"}, "run_times": {"this_property": ["Our DFT code, r²SCAN single point with Bader charges (6 atoms, 10×10×10 k-mesh): 55 s on 4 vCPUs (Intel Xeon)."]}}